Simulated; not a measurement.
{"formula": "AgGa3Al3", "space_group": "P-1", "property": "electric field gradients and quadrupole couplings", "method": {"name": "r²SCAN", "program": "dft", "known_error": "In our tests on 74 crystals, 83 quadrupole couplings of various elements lay typically 10% from the measured ones, and within 25% four times in five, though small ones can be far off."}, "notes": ["The gradients are for atoms at rest. Vzz is the tensor's principal value of largest size. A coupling is the size of eQVzz/h, for the isotope's tabulated quadrupole moment Q (Stone, IAEA, INDC(NDS)-0833, 2021). A site's number counts its element's sites in the structure's order."], "caution": "Some of these results are doubtful; see the notes after them.", "structure": {"cell": {"a": 5.031, "b": 7.631, "c": 7.447, "alpha": 60.75, "beta": 70.69, "gamma": 76.99}, "sites": [["Ag", "2i", 0.2273, 0.3077, 0.2979], ["Ga", "2i", 0.2395, 0.0262, 0.1462], ["Ga", "2i", 0.2592, 0.1821, 0.7139], ["Ga", "2i", 0.2618, 0.7356, 0.0042], ["Al", "2i", 0.2485, 0.4622, 0.8576], ["Al", "2i", 0.2529, 0.6023, 0.4273], ["Al", "2i", 0.257, 0.8883, 0.5757]], "relaxed_in": "r²SCAN", "starting_structure": "a calculated one from the Alexandria database"}, "values": {"sites": {"Ag": {"Vzz_1e21_V_per_m2": null}, "Ga1": {"Vzz_1e21_V_per_m2": 1.88, "asymmetry": 0.88, "isotope": "69Ga", "quadrupole_coupling_size_MHz": 7.77, "highest_NQR_line_MHz": 4.36}, "Ga2": {"Vzz_1e21_V_per_m2": -1.58, "asymmetry": 0.2, "isotope": "69Ga", "quadrupole_coupling_size_MHz": 6.54, "highest_NQR_line_MHz": 3.29}, "Ga3": {"Vzz_1e21_V_per_m2": -3.58, "asymmetry": 0.21, "isotope": "69Ga", "quadrupole_coupling_size_MHz": 14.8, "highest_NQR_line_MHz": 7.46}, "Al1": {"Vzz_1e21_V_per_m2": 0.8, "asymmetry": 0.63, "Vzz_axis": "at 41° to its shortest bond (to Ga)", "isotope": "27Al", "quadrupole_coupling_size_MHz": 2.82, "highest_NQR_line_MHz": 0.795}, "Al2": {"Vzz_1e21_V_per_m2": 0.55, "asymmetry": 0.46, "Vzz_axis": "towards a neighbouring Ga", "isotope": "27Al", "quadrupole_coupling_size_MHz": 1.93, "highest_NQR_line_MHz": 0.558}, "Al3": {"Vzz_1e21_V_per_m2": -0.51, "asymmetry": 0.83, "Vzz_axis": "at 26° to its shortest bond (to Ag)", "isotope": "27Al", "quadrupole_coupling_size_MHz": 1.82, "highest_NQR_line_MHz": 0.495}}}, "ground_state": {"method": "r²SCAN", "program": "dft", "energy_above_hull_meV_per_atom": 107, "magnetic_order": "none"}, "notes_on_the_results": {"notes": ["In 10²¹ V/m², Vzz comes out as −0.41 (asymmetry 0.89) at Ag. That isn't given as a value, since it changes much with the k-points.", "At Al2, a coarser mesh of k-points changes the gradient by 11%.", "At Al3, a coarser mesh of k-points changes the gradient by 9%.", "By Löwdin's projections, Al1's p orbital along the axis of Vzz holds 0.65 electrons, and the two across it 0.70 each on average; Al2's p orbital along the axis of Vzz holds 0.64 electrons, and the two across it 0.70 each on average; Al3's p orbital along the axis of Vzz holds 0.73 electrons, and the two across it 0.67 each on average. These counts move charge from anions to cations, so they compare only between sites with like neighbours, and to about 0.03 electron. In our tests an imbalance of under 0.2 electron followed the gradient poorly.", "At Ga1, Ga2 and Ga3, a coarser mesh of k-points may change the gradient by up to a quarter, or by 0.04 × 10²¹ V/m² where it is small.", "Where the asymmetry is near 1, Vzz's sign and axis say little."]}, "run_times": {"this_property": ["r²SCAN single point with electric field gradients, 2 runs (14 atoms): 19 s (420 k-points) and 42 s (880 k-points) on 16 vCPUs (AMD EPYC).", "r²SCAN single point (14 atoms, 420 k-points): 30 s on 16 vCPUs (AMD EPYC).", "Together these used 24 vCPU-minutes."]}}